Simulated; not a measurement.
{"formula": "FePO4", "space_group": "Pna2_1", "property": "magnetic ground state among collinear orders", "method": {"name": "r²SCAN+U (U = 2.5 eV on Fe)", "program": "dft", "known_error": "On oxides and halides with a U in our tests, it told rightly whether a magnet has a net moment or is an antiferromagnet in 158 of 184, missed measured ordered moments by 0.3 μB on average, and gave an order to 10 of 11 that really have none. Its competing phases and elements may have used any of our builds. Put on one zero, their energies agreed within 0.13 meV per atom in nine of ten, but about one magnetic run in fifty ended in another state."}, "notes": ["The moments are spins alone, and a site's is that within a sphere whose radius is about 0.4 of its atom's shortest bond.", "A label such as O1 counts that element's sites, in the structure's order.", "In our tests on oxides, the gap in r²SCAN with a U missed measured ones by 0.5 eV on average, and was about as often too wide as too narrow."], "caution": "Some of these results are doubtful; see the notes after them.", "values": {"magnetic_order": "antiferromagnetic", "kind_of_order_is_decided_in_this_method": true, "net_moment_μB_per_formula_unit": 0.0, "site_moments_μB": {"Fe": [3.85, -3.85], "O1": [0.11, -0.11], "O2": [0.12, -0.12], "O3": [0.1, -0.1], "O4": [0.1, -0.1]}, "list_of_orders": [{"order": "the ground state's order (spins opposed in all of the Fe–Fe pairs at 4.83 Å and half at 5.14 Å)", "energy_meV_per_magnetic_atom": -14.6}, {"order": "spins opposed in none of the Fe–Fe pairs at 4.83 Å and half at 5.14 Å", "energy_meV_per_magnetic_atom": -12.4}, {"order": "spins opposed in half of the Fe–Fe pairs at 4.83 Å and 3/4 at 5.14 Å", "energy_meV_per_magnetic_atom": -12.1}, {"order": "spins opposed in half of the Fe–Fe pairs at 4.83 Å and half at 5.14 Å", "energy_meV_per_magnetic_atom": -11.6}, {"order": "parallel spins", "energy_meV_per_magnetic_atom": 0}]}, "structure": {"cell": {"a": 10.32, "b": 5.142, "c": 7.138}, "sites": [["Fe", "4a", 0.1534, 0.188, 0], ["P", "4a", 0.0947, 0.686, 0.2493], ["O", "4a", 0.0477, 0.2571, 0.7935], ["O", "4a", 0.1118, 0.3956, 0.2054], ["O", "4a", 0.1365, 0.8421, 0.0764], ["O", "4a", 0.177, 0.7568, 0.4211]], "relaxed_in": "r²SCAN+U (U = 2.5 eV on Fe)", "starting_structure": "a calculated one from the Alexandria database"}, "ground_state": {"method": "r²SCAN+U", "program": "dft", "energy_above_hull_meV_per_atom": 27}, "notes_on_the_results": {"notes": ["By their coarse meshes of k-points, the list's energies can be several meV off.", "The crystal lies 27 meV per atom above another structure of this formula, one from the Materials Project in space group P-1.", "Another structure of this formula, a measured one (COD 1518115) in space group P3_121, lies 10 meV per atom below the crystal.", "Spins are opposed in all of the Fe–Fe pairs at 4.83 Å and in half at 5.14 Å. The spins form alternating (001) layers, 3.6 Å apart.", "This is the lowest state found from 13 collinear starts. The list's distances and energies, per Fe, are from rougher runs with fewer k-points, on the structure relaxed from parallel spins. With the full k-points, and relaxed only where that promised a gain, this state lies 14.6 meV per Fe below parallel spins. Relaxing this order promised next to no gain, so its structure is the one to which the parallel start relaxed. The list leaves out further states, from −11.3 up."]}}